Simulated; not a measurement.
{"formula": "PbPuCl6", "space_group": "R-3", "property": "magnetic ground state among collinear orders", "method": {"name": "r²SCAN+rVV10", "program": "dft", "known_error": "On compounds of Ce, Yb and the actinides in our tests, it told rightly whether a magnet has a net moment or is an antiferromagnet in 29 of 41, and gave moments to 30 of 43 that have no magnetic order."}, "notes": ["The moments are spins alone, and a site's is that within a sphere whose radius is about 0.4 of its atom's shortest bond.", "The values with spin–orbit coupling rest on a further run, with no atom moved and the spins started along c. All the others leave it out. A small change in an actinide's spin doesn't show that the coupling matters little.", "A partly filled 5f shell has several states in r²SCAN, and a calculation can end in one that is up to 0.1 eV per atom above the lowest, with another gap and another ranking of the magnetic orders.", "The moments on plutonium are the spins alone, without the orbital moment, which opposes the spin and is usually as large or larger. The real moments on plutonium, and their order, may be quite different, or they may vanish.", "r²SCAN puts the filled 5f levels of plutonium too high and the empty ones too low, so the real gap may be much wider than r²SCAN's, as it was by 1.5 to 2 eV in our tests of three dioxides."], "caution": "Some of these results are doubtful; see the notes after them.", "structure": {"cell": {"a": 6.546, "c": 19.057}, "sites": [["Pb", "3a", 0, 0, 0], ["Pu", "3b", 0, 0, 0.5], ["Cl", "18f", 0.0298, 0.3342, 0.4192]], "relaxed_in": "r²SCAN+rVV10", "starting_structure": "a calculated one from the Open Quantum Materials Database"}, "values": {"magnetic_order": "ferromagnetic", "kind_of_order_is_decided_in_this_method": false, "net_moment_μB_per_formula_unit": 4.0, "magnetisation_T": 0.2, "site_moments_μB": {"Pu": 3.87}, "with_spin_orbit": {"sizes_of_spin_moments_μB": {"Pu": 3.67}, "net_spin_moment_μB_per_formula_unit": 3.84}, "without_it_on_the_same_k_points": {"sizes_of_spin_moments_μB": {"Pu": 3.87}, "net_spin_moment_μB_per_formula_unit": 4.0}, "list_of_orders": [{"order": "parallel spins", "energy_meV_per_magnetic_atom": 0}, {"order": "spins opposed in 2/3 of the Pu–Pu pairs at 6.55 Å and 2/3 at 7.39 Å", "energy_meV_per_magnetic_atom": 0.7}, {"order": "spins opposed in none of the Pu–Pu pairs at 6.55 Å and all at 7.39 Å", "energy_meV_per_magnetic_atom": 0.8}, {"order": "spins opposed in 2/3 of the Pu–Pu pairs at 6.55 Å and 1/3 at 7.39 Å", "energy_meV_per_magnetic_atom": 0.9}]}, "ground_state": {"method": "r²SCAN+rVV10", "program": "dft", "energy_above_hull_meV_per_atom": 39}, "notes_on_the_results": {"notes": ["By their coarse meshes of k-points, the list's energies can be several meV off.", "The lowest orders that were compared lie within 1 meV per magnetic atom of each other, so in this method the crystal would order only below about 10 K, if at all, unless other pairs of spins couple more strongly.", "The magnetic order is undecided, since the lowest states are too close to rank with confidence. One of them has opposed spins and no net moment, and the values are for another.", "This is the lowest state found from four collinear starts. The list's distances and energies, per Pu, are from rougher runs with fewer k-points, on the structure relaxed from parallel spins. With the full k-points, and relaxed only where that promised a gain, the best other state lies 0.6 meV per Pu higher. The gap depends on the order: in r²SCAN+rVV10 and on the same k-points, another state, with opposed spins and no net moment, has a gap that is 0.12 eV wider. In the rougher runs, an opposed order at +0.9 meV per Pu has a gap in r²SCAN+rVV10 that is 0.21 eV wider than parallel spins'."]}}